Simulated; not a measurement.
{"formula": "Zr5TaC6", "space_group": "C2/m", "property": "Bader charges", "method": {"name": "r²SCAN, with Bader's analysis of the density", "program": "our DFT code", "known_error": "In our tests on over 100 crystals, our DFT code's and VASP's mean charges of an element differed by 0.01 e in the median, and by about 0.3 e at most, in perchlorates, where our DFT code's match a calculation with all the electrons."}, "notes": ["A Bader charge is not an oxidation state: in a salt it's usually smaller, and in an alloy it also counts how the atoms share the space.", "Our own script averages the atoms' charges, and gives any maximum of the density on a bond between two like atoms of a non-metal or metalloid to those atoms.", "Electrons between the atoms, as in an electride, count as an atom's unless the density has a maximum there.", "The values leave out spin–orbit coupling."], "structure": {"cell": {"a": 5.712, "b": 9.893, "c": 5.713, "beta": 109.48}, "sites": [["Zr", "2a", 0, 0, 0], ["Zr", "4g", 0, 0.3331, 0], ["Zr", "4h", 0, 0.1663, 0.5], ["Ta", "2d", 0, 0.5, 0.5], ["C", "4i", 0.2567, 0, 0.745], ["C", "8j", 0.2439, 0.3374, 0.7443]], "relaxed_in": "r²SCAN", "starting_structure": "a calculated one from the Alexandria database"}, "values": {"mean_charges_e": {"Zr": 2.0, "Ta": 2.05, "C": -2.01}, "mean_basin_volumes_Å3": {"Zr": 11.3, "Ta": 11.5, "C": 14.0}}, "ground_state": {"method": "r²SCAN", "program": "our DFT code", "energy_above_hull_meV_per_atom": 0, "magnetic_order": "none"}, "run_times": {"this_property": ["Our DFT code, r²SCAN single point with Bader charges (12 atoms, 576 k-points): 10 s on 16 vCPUs (AMD EPYC)."]}}